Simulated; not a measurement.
{"formula": "Tl2CeU3O12", "space_group": "R-3m", "property": "relaxed structure and formation energy", "method": {"name": "r²SCAN", "program": "dft", "known_error": "On compounds of Pa to Cm in our tests, with or without rVV10, it missed over 50 measured formation enthalpies by 0.07 to 0.08 eV per atom and 147 volumes by 2.2% on average. Its competing phases and elements may have used any of our builds. Put on one zero, their energies agreed within 0.13 meV per atom in nine of ten, but about one magnetic run in fifty ended in another state."}, "notes": ["A learned potential took the relaxation's first steps, and DFT finished it. No distortion of lower symmetry was looked for, except any that an order of spins or orbitals brings, so the crystal may be unstable against one.", "The values with spin–orbit coupling rest on a further run, with no atom moved. All the others leave it out. With Pa to Cm we haven't tested the coupling's effect on the formation energy against measurement, and it can differ much between functionals and between programs.", "The hull is built from a list of measured and predicted phases of these elements, in the same method. Most of those were relaxed by a learned potential and then loosely by DFT, which in a few left the potential's cell as it was.", "In our tests the cohesive energies of Th to Cm missed by up to 1 eV per atom.", "Without spin–orbit coupling, which lowers free atoms of Tl, Pb, Bi and Po, the cohesive energy is too high.", "A label such as O1 counts that element's sites, in the structure's order.", "The formation energy is relative to hcp Tl, fcc Ce, α-U and O₂ molecules.", "Our list of phases has no other structure of this formula, so none was compared.", "Uranium has no stable isotope, so this crystal is radioactive.", "Where empty 5f levels set the gap, that in r²SCAN can be far narrower than a hybrid functional's, and we haven't tested it against measurement.", "With spin–orbit coupling a gap in r²SCAN is usually too narrow, so it needn't be nearer the real one than the gap without."], "structure": {"cell": {"a": 8.041, "c": 19.401}, "sites": [["Tl", "6c", 0, 0, 0.3173], ["Ce", "3a", 0, 0, 0], ["U", "9d", 0.5, 0, 0.5], ["O", "18h", 0.1188, 0.8812, 0.1894], ["O", "18h", 0.1325, 0.8675, 0.9337]], "relaxed_in": "r²SCAN", "before_relaxation": {"source": "a calculated one from the Alexandria database", "space_group": "R-3m", "cell": {"a": 8.081, "c": 19.536}, "sites": [["Tl", "6c", 0, 0, 0.3197], ["Ce", "3a", 0, 0, 0], ["U", "9d", 0.5, 0, 0.5], ["O", "18h", 0.1196, 0.8804, 0.1882], ["O", "18h", 0.133, 0.867, 0.9341]]}}, "values": {"formation_energy_eV_per_atom": -2.898, "energy_above_hull_meV_per_atom": 72, "cohesive_energy_eV_per_atom": 6.16, "band_gap_eV": 2.04, "gap_is_direct": true, "least_direct_gap_eV": 2.04, "density_g_per_cm3": 6.67, "volume_Å3_per_atom": 20.12, "magnetic_order": "none", "formation_energy_with_spin_orbit_eV_per_atom": -2.921, "band_gap_with_spin_orbit_eV": 1.71, "least_direct_gap_with_spin_orbit_eV": 1.72, "dimensions_of_bonding": 3, "is_polar": false, "nearest_neighbours_Å": {"U–O": 2.0, "Ce–O": 2.25, "Tl–O": 2.96}, "neighbours": {"Tl": "6 O (3 at 2.96 and 3 at 2.98 Å)", "Ce": "6 O at 2.25 Å [CeO₆ octahedron]", "U": "6 O (2 at 2.00 and 4 at 2.12 Å) [UO₆ octahedron, angles 85 to 95°]", "O1": "2 U at 2.12 Å (144° apart) and 1 Tl at 2.98 Å", "O2": "1 U at 2.00 Å, 1 Ce at 2.25 Å and 1 Tl at 2.96 Å"}, "shortest_distances_of_other_pairs_Å": {"Tl–U": 3.73, "Ce–U": 3.98}, "lowest_mixture_of_other_formulas": [{"formula": "Tl2U2O7", "space_group": "Imma", "share_of_atoms": 0.611, "formation_energy_eV_per_atom": -2.669, "structure_is_by_analogy": true}, {"formula": "UO3", "space_group": "I4/mmm", "share_of_atoms": 0.222, "formation_energy_eV_per_atom": -3.24, "structure_is_from": "our own calculations"}, {"formula": "CeO2", "space_group": "Fm-3m", "share_of_atoms": 0.167, "formation_energy_eV_per_atom": -3.718, "structure_is_from": "the Materials Project"}], "energy_above_that_mixture_meV_per_atom": 72}, "notes_on_the_results": {"notes": ["Through its 6 O, Tl shares faces with 3 U, and corners with 3 Ce. Through its 6 O, Ce shares corners with 6 Tl and 6 U. Through its 6 O, U shares faces with 2 Tl, and corners with 2 Ce and 4 U (U–O–U 144°).", "No moments survive from a start with parallel spins.", "The band gap is direct, at the zone-boundary point k = (0.5, 0, 0.5). Here k is in the reciprocal axes of the conventional cell."]}, "run_times": {"relaxation_and_ground_state": ["The learned potential PET-OMat, first guess at the structure, which DFT may not use (18 atoms): 10 s on 4 vCPUs (AMD EPYC).", "r²SCAN single point, 3 runs (18 atoms): from 5 s (16 k-points) to 13 s (3×3×3 k-mesh, spin-polarised) on 4 vCPUs (AMD EPYC), summing to 29 s.", "r²SCAN relaxation (18 atoms, 3×3×3 k-mesh, 7 steps): 33 s on 4 vCPUs (AMD EPYC).", "r²SCAN single point with band energies (18 atoms, 3×3×3 k-mesh, bands at 43 k-points): 6 s on 16 vCPUs (AMD EPYC).", "r²SCAN single point with band energies (18 atoms, 3×3×3 k-mesh, bands at 28 k-points): 13 s on 4 vCPUs (AMD EPYC).", "r²SCAN+SOC single point with band energies, 2 runs (18 atoms, 16 k-points): 17 s (bands at 10 k-points) and 18 s (with a search for the band edges over many further k-points) on 16 vCPUs (Intel Xeon).", "Together these used 17 vCPU-minutes."]}}